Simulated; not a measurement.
{"material": "Nb₂AlC on 4H-SiC(0001)", "family": "contacts to silicon carbide", "design": {"semiconductor": "4H-SiC", "face": "(0001)", "contact": "Nb2AlC"}, "name": "Nb₂AlC on 4H-SiC(0001)", "semiconductor": "4H-SiC", "semiconductor_face": "(0001)", "contact": "Nb2AlC", "contact_structure": "MAX phase", "contact_space_group": "P6_3/mmc", "spin": "none, so any magnetic order is left out", "terminating_element": null, "segregated_element": null, "method": "Periodic cells of alternating semiconductor and contact, each with two interfaces and its own orientation of the contact, which takes the strain. The learned potential PET-MAD chose each cell's endings and arrangement. Our DFT code then relaxed all but the semiconductor's middle in r²SCAN (PAW, 480 eV). A barrier joins r²SCAN's Fermi level to the bulk's HSE06 band edges through the electrostatic potential in that middle, with spin–orbit coupling in the valence edge. It is the named face's, and the interface energy is the mean of that face's and the opposite one's. The interface energy is against the bulk semiconductor and the strained contact, whose strain energy is the learned potential's, at the chemical potentials given, which are in the middle of any range that is left free, and against the pure element for any added atoms. That with no reservoir has each cell at the potentials that favour it least, of those that the two crystals allow. A relaxation has settled once its forces are under 0.12 eV/Å and the next step promises under 0.03 eV, or once they are under 0.35 eV/Å and two steps have gained under 0.03 eV.", "check_against_measurements": {"summary": "This method failed its comparison with measurements on such contacts. Against 8 published barriers of cleanly laid or reacted contacts on bare 6H-SiC, it was 0.39 eV off (root mean square), and 0.18 eV too high on average. Seven more, on oxygen-covered 3C-SiC, were 0.71 eV too low. Over all 15, the difference between two contacts was 0.51 eV off, which is worse than the 0.41 eV of predicting none, and had the right sign in only 12 of 23 pairs that differ by 0.2 eV or more. Most compounds, and interface energies, are unchecked. The calculated gaps are 0.11 to 0.14 eV under the measured ones in Hara's thesis (Kyoto University). So these values are this method's, and aren't known to be a real contact's.", "properties": {}}, "notes": ["with one cell, the barrier is that of the arrangement found, and another search could give a different one", "on this polar face the barrier is rough, as the potential's slope in the semiconductor's middle is followed in a straight line to the face", "every interface is clean and at 0 K; the search lets the outer 3 to 4 Å of each crystal mix, which for a reactive metal can take up most or all of the contact, as that may be only 11 Å thick", "the search is short and can miss the lowest arrangement, and the barriers have no image lowering or band bending", "the k-mesh is shifted to leave out the zone's centre, so states at a band's very edge aren't sampled; a negative barrier means that the Fermi level lies in the band, and its size is rough", "VASP supplied the band edges' small steps from the k-mesh to the true extrema, and the spin–orbit shift", "the search could add or remove outer atoms, so the element that meets the contact needn't be the one that usually ends this face"], "electron_barrier_eV": 0.59, "hole_barrier_eV": 2.54, "hse06_band_gap_eV": 3.14, "interface_energy_J_per_m2": 0.51, "interface_energy_with_no_reservoir_J_per_m2": 1.56, "values_are": "means over the cells", "cells_without_a_result": 0, "barrier_standard_error_eV": 0.27, "barrier_standard_error_is": "from the 0.27 eV by which such a contact's cells usually scatter", "chemical_potentials_against_the_elements_eV": {"Si": -0.36, "C": -0.36, "Nb": -0.54, "Al": -1.07}, "cells": [{"contact_face": "(0001)", "contact_strains_percent": [-0.9, -0.9], "area_angstrom2": 24.6, "formula": "C36Al6Nb18Si27", "electron_barrier_eV": 0.59, "hole_barrier_eV": 2.54, "interface_energy_J_per_m2": 0.51, "rough_electron_barrier_at_the_opposite_face_eV": 0.64, "k_mesh": [6, 6, 1], "largest_force_eV_per_angstrom": 0.047, "relaxation_settled": true, "thickest_mixed_layer_angstrom": 0.0, "contact_atoms": 33, "contact_atoms_over_3.6_angstrom_from_the_semiconductors": 24, "structure_from_the_learned_potential": {"lattice_angstrom": [[0.0, 5.327, 0.0], [-4.614, -2.664, 0.0], [-1.537, 0.887, 41.182]], "species": ["Nb", "Nb", "Nb", "C", "C", "C", "Nb", "Nb", "Nb", "C", "C", "C", "Si", "Si", "Si", "C", "C", "C", "Si", "Si", "Si", "C", "C", "C", "Si", "Si", "Si", "C", "C", "C", "Si", "Si", "Si", "C", "C", "C", "Si", "Si", "Si", "C", "C", "C", "Si", "Si", "Si", "C", "C", "C", "Si", "Si", "Si", "C", "C", "C", "Si", "Si", "Si", "C", "C", "C", "Si", "Si", "Si", "Nb", "Nb", "Nb", "C", "C", "C", "Nb", "Nb", "Nb", "Al", "Al", "Al", "Nb", "Nb", "Nb", "C", "C", "C", "Nb", "Nb", "Nb", "Al", "Al", "Al"], "cartesian_positions_angstrom": [[-0.001, 1.772, -14.7], [-3.077, 1.772, -14.7], [-1.539, 4.435, -14.7], [-3.078, -0.005, -13.42], [-0.003, 5.323, -13.42], [-1.54, 2.659, -13.42], [-0.002, 3.548, -12.139], [-1.54, 0.884, -12.139], [-3.078, 3.548, -12.139], [-1.539, 2.661, -10.401], [-4.615, 2.661, -10.401], [-3.077, -0.002, -10.401], [-1.538, 4.437, -9.748], [-4.614, -0.891, -9.748], [-3.076, 1.773, -9.748], [-1.538, 4.437, -7.876], [-4.615, -0.89, -7.876], [-3.076, 1.774, -7.876], [-4.614, 0.886, -7.232], [-3.076, 3.55, -7.232], [-1.538, 0.885, -7.232], [-1.538, 0.887, -5.354], [-3.075, -1.776, -5.354], [-4.613, 0.886, -5.354], [-4.614, -0.89, -4.718], [-1.537, 4.439, -4.718], [-3.076, 1.775, -4.718], [-4.614, -0.888, -2.836], [-1.538, 4.44, -2.836], [-3.076, 1.776, -2.836], [-3.076, 0.0, -2.205], [0.0, 0.0, -2.205], [-1.538, 2.664, -2.205], [-3.076, 0.0, -0.312], [0.0, 0.0, -0.312], [-1.538, 2.664, -0.312], [-4.614, -0.888, 0.312], [-1.538, 4.44, 0.312], [-3.076, 1.776, 0.312], [-4.614, -0.888, 2.199], [-1.538, 4.44, 2.199], [-3.076, 1.776, 2.199], [-1.538, 0.888, 2.83], [-3.076, -1.776, 2.83], [-4.614, 0.888, 2.83], [-1.537, 0.889, 4.734], [-3.075, -1.774, 4.734], [-4.613, 0.889, 4.734], [-4.613, -0.887, 5.344], [-1.537, 4.441, 5.343], [-3.075, 1.777, 5.343], [-3.074, 1.778, 7.251], [-1.537, 4.441, 7.251], [-4.612, -0.887, 7.251], [-3.075, 0.002, 7.862], [-4.612, 2.665, 7.862], [-1.536, 2.666, 7.862], [-3.078, 0.001, 9.781], [-0.002, 5.329, 9.781], [-1.54, 2.665, 9.781], [-1.539, 4.44, 10.374], [-0.001, 1.777, 10.374], [-3.077, 1.777, 10.374], [-3.076, 0.002, 12.412], [-1.539, 2.666, 12.412], [-4.614, 2.666, 12.412], [-4.615, 0.887, 13.698], [-1.539, 0.887, 13.698], [-3.077, 3.55, 13.698], [-3.075, 1.775, 14.93], [-1.537, 4.439, 14.93], [-4.613, -0.889, 14.93], [-3.08, -0.002, 17.192], [-0.004, 5.326, 17.192], [-1.542, 2.662, 17.192], [-0.004, 1.774, 19.447], [-1.542, 4.438, 19.447], [-3.08, 1.774, 19.447], [-0.004, 3.55, 20.703], [-1.542, 0.887, 20.703], [-3.08, 3.55, 20.703], [-3.079, -0.002, 21.957], [-0.003, 5.325, 21.957], [-1.541, 2.662, 21.957], [-0.004, 1.774, 24.214], [-1.542, 4.437, 24.214], [-3.08, 1.774, 24.214]]}, "structure_relaxed_in_r2scan": {"lattice_angstrom": [[0.0, 5.327, 0.0], [-4.614, -2.664, 0.0], [-1.54, 0.888, 41.258]], "species": ["Nb", "Nb", "Nb", "C", "C", "C", "Nb", "Nb", "Nb", "C", "C", "C", "Si", "Si", "Si", "C", "C", "C", "Si", "Si", "Si", "C", "C", "C", "Si", "Si", "Si", "C", "C", "C", "Si", "Si", "Si", "C", "C", "C", "Si", "Si", "Si", "C", "C", "C", "Si", "Si", "Si", "C", "C", "C", "Si", "Si", "Si", "C", "C", "C", "Si", "Si", "Si", "C", "C", "C", "Si", "Si", "Si", "Nb", "Nb", "Nb", "C", "C", "C", "Nb", "Nb", "Nb", "Al", "Al", "Al", "Nb", "Nb", "Nb", "C", "C", "C", "Nb", "Nb", "Nb", "Al", "Al", "Al"], "cartesian_positions_angstrom": [[0.004, 1.771, -14.752], [-3.072, 1.771, -14.752], [-1.534, 4.435, -14.752], [-3.077, -0.002, -13.466], [-0.001, 5.326, -13.466], [-1.539, 2.662, -13.466], [-0.002, 3.551, -12.194], [-1.54, 0.887, -12.194], [-3.078, 3.551, -12.194], [-1.536, 2.661, -10.395], [-4.612, 2.661, -10.395], [-3.074, -0.003, -10.395], [-1.537, 4.437, -9.766], [-4.613, -0.89, -9.766], [-3.075, 1.774, -9.766], [-1.537, 4.438, -7.872], [-4.613, -0.889, -7.872], [-3.075, 1.774, -7.872], [-4.613, 0.887, -7.243], [-3.075, 3.55, -7.243], [-1.537, 0.887, -7.243], [-1.539, 0.887, -5.348], [-3.077, -1.776, -5.348], [-4.615, 0.887, -5.348], [-4.615, -0.888, -4.726], [-1.539, 4.439, -4.726], [-3.077, 1.775, -4.725], [-4.614, -0.888, -2.836], [-1.538, 4.44, -2.836], [-3.076, 1.776, -2.836], [-3.076, 0.0, -2.205], [0.0, 0.0, -2.205], [-1.538, 2.664, -2.205], [-3.076, 0.0, -0.312], [0.0, 0.0, -0.312], [-1.538, 2.664, -0.312], [-4.614, -0.888, 0.312], [-1.538, 4.44, 0.312], [-3.076, 1.776, 0.312], [-4.614, -0.888, 2.199], [-1.538, 4.44, 2.199], [-3.076, 1.776, 2.199], [-1.538, 0.888, 2.83], [-3.076, -1.776, 2.83], [-4.614, 0.888, 2.83], [-1.538, 0.888, 4.722], [-3.076, -1.776, 4.722], [-4.614, 0.888, 4.722], [-4.614, -0.888, 5.347], [-1.538, 4.439, 5.346], [-3.076, 1.776, 5.346], [-3.076, 1.774, 7.234], [-1.539, 4.438, 7.234], [-4.615, -0.889, 7.234], [-3.077, -0.001, 7.864], [-4.614, 2.662, 7.864], [-1.539, 2.663, 7.864], [-3.077, -0.002, 9.748], [-0.002, 5.326, 9.748], [-1.539, 2.662, 9.748], [-1.54, 4.438, 10.397], [-0.002, 1.774, 10.397], [-3.077, 1.774, 10.397], [-3.076, -0.002, 12.494], [-1.538, 2.661, 12.494], [-4.614, 2.661, 12.494], [-4.616, 0.887, 13.764], [-1.541, 0.887, 13.764], [-3.078, 3.55, 13.764], [-3.081, 1.776, 15.001], [-1.543, 4.44, 15.001], [-4.619, -0.888, 15.001], [-3.081, -0.0, 17.245], [-0.005, 5.327, 17.245], [-1.543, 2.663, 17.245], [-0.01, 1.778, 19.496], [-1.548, 4.442, 19.496], [-3.086, 1.778, 19.496], [-0.003, 3.55, 20.754], [-1.541, 0.886, 20.754], [-3.079, 3.55, 20.754], [-3.071, -0.006, 22.01], [0.005, 5.321, 22.01], [-1.533, 2.658, 22.01], [-0.004, 1.774, 24.265], [-1.542, 4.438, 24.265], [-3.08, 1.774, 24.265]]}}], "notes_on_the_results": {"notes": ["the search could add or remove atoms at the chemical potentials given, as if from a reservoir, and the interface energy includes what that gained; had the two crystals been their only source, with pure elements left over, the same cells would give 1.56 J/m², or less if those elements reacted in turn"]}, "run_times": ["structure search with the learned potential PET-MAD, 2 runs (87 to 231 atoms): 313 to 1,015 s each on 16 vCPUs (Intel Xeon).", "r²SCAN relaxation in our DFT code (87 atoms): 119 s on 16 vCPUs (AMD EPYC).", "r²SCAN single point in our DFT code (87 atoms): 190 s on 16 vCPUs (AMD EPYC)."]}